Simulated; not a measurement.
{"series": "IrI2* → IrI* + I*, on the clean faces of conductors", "what_changes": "the face", "about": "These values are gathered from the members' own records, and the series may have further members that aren't given here. A pair of members is compared in the methods that have both. The methods disagree on it if two put it in opposite orders, each by more than any stated margin, and it's otherwise too close to tell if one is within that margin. Signs are counted likewise. A percentage is null where the mean size is within the margin. Agreement between methods doesn't show that they're right.", "quantities": [{"quantity": "the reaction's energy, in eV", "methods_and_checks": ["Plane-wave PAW DFT. rev-vdW-DF2 made the structures and vibrations, from starts that learned potentials proposed, and r²SCAN+rVV10, optB88-vdW and RPBE are single points on those structures. optB88-vdW is close kin to rev-vdW-DF2, so their agreement shows little, and RPBE has no dispersion, so it binds large fragments too weakly. A star marks what is adsorbed. Each fragment is alone in its cell on a clean face, where a film that grows is crowded and rough. Energies are electronic, with no zero-point energy unless they say so. Against 9 binding energies of H, O and small molecules on Ru, Rh and Ir, derived from measurements, the mean absolute error was 0.33 eV (29% of the mean size) in rev-vdW-DF2, 0.49 (43%) in r²SCAN+rVV10, 0.33 (29%) in optB88-vdW and 0.29 (25%) in RPBE. In rev-vdW-DF2, all of them were too strong. RPBE's error is mostly that of NH₃ and two alkanes, which it binds too weakly or not at all. In rev-vdW-DF2, 7 differences between them of over 0.2 eV (0.61 on average) were 25% off, and 100% had the right sign. So rev-vdW-DF2 missed our pass mark (0.2 eV and 25%, with differences under 50% off and 85% right in sign). Trends between faces are barely tested. No measured case had a halogen, a precursor or a large ligand, or was on Mo or a compound. In all 26 whole reactions that were checked against tabulated enthalpies (of metal halides, carbonyls and RuO₄), all four methods put the way from the gaseous precursor to the film too far uphill, by a mean 1.6 to 1.9 eV a molecule (47% to 57% of the mean size). Their spread doesn't show this error, and how it's shared among the steps is unknown."], "members": [{"member": "Ir(111)", "rev-vdW-DF2": -0.09, "r²SCAN+rVV10": -0.1, "optB88-vdW": -0.11, "RPBE": -0.38}, {"member": "IrAl(110)", "rev-vdW-DF2": 0.45, "r²SCAN+rVV10": 0.54, "optB88-vdW": 0.4, "RPBE": 0.23}, {"member": "IrSi(011)", "rev-vdW-DF2": 0.12, "r²SCAN+rVV10": 0.09, "optB88-vdW": 0.07, "RPBE": -0.12}], "agreement": {"margin": 0.05, "all methods but RPBE": {"on_each_member's_sign": {"agree": 3, "disagree": 0}, "on_each_pair's_order": {"agree": 3, "disagree": 0}}, "all methods": {"on_each_member's_sign": {"agree": 2, "disagree": 1}, "on_each_pair's_order": {"agree": 3, "disagree": 0}}, "r²SCAN+rVV10 against rev-vdW-DF2": {"on_each_member's_sign": {"agree": 3, "disagree": 0}, "on_each_pair's_order": {"agree": 3, "disagree": 0}, "mean_difference": 0.0167, "mean_absolute_difference_as_percent_of_the_mean_size": 19.7, "mean_absolute_difference_in_changes_between_members_as_percent_of_their_mean_size": 22.2}, "optB88-vdW against rev-vdW-DF2": {"on_each_member's_sign": {"agree": 3, "disagree": 0}, "on_each_pair's_order": {"agree": 3, "disagree": 0}, "mean_difference": -0.04, "mean_absolute_difference_as_percent_of_the_mean_size": 18.2, "mean_absolute_difference_in_changes_between_members_as_percent_of_their_mean_size": 5.6}, "RPBE against rev-vdW-DF2": {"on_each_member's_sign": {"agree": 2, "disagree": 1}, "on_each_pair's_order": {"agree": 3, "disagree": 0}, "mean_difference": -0.25, "mean_absolute_difference_as_percent_of_the_mean_size": 113.6, "mean_absolute_difference_in_changes_between_members_as_percent_of_their_mean_size": 13.0}}}, {"quantity": "the barrier, as the rise from the reactants to the highest of them, the top and the products, in eV", "methods_and_checks": ["Plane-wave PAW DFT. rev-vdW-DF2 made the structures and vibrations, from starts that learned potentials proposed, and r²SCAN+rVV10, optB88-vdW and RPBE are single points on those structures. optB88-vdW is close kin to rev-vdW-DF2, so their agreement shows little, and RPBE has no dispersion, so it binds large fragments too weakly. A star marks what is adsorbed. Each fragment is alone in its cell on a clean face, where a film that grows is crowded and rough. Energies are electronic, with no zero-point energy unless they say so. Against 15 barriers of small molecules on Ru, Rh, Ir and NiAl, derived from measurements (three are those of functionals that match molecular beams, one of them RPBE), the mean absolute error was 0.41 eV (46% of the mean size) in rev-vdW-DF2, 0.50 (55%) in r²SCAN+rVV10, 0.35 (39%) in optB88-vdW and 0.16 (18%) in RPBE. On average rev-vdW-DF2 put the 7 from the gas 0.56 eV (77%) too low, the 5 splittings on the surface 0.29 eV (31%) too low and the 3 recombinations 0.28 eV (22%) too high. In rev-vdW-DF2, 29 differences between them of over 0.2 eV (0.87 on average) were 58% off, and 86% had the right sign. So rev-vdW-DF2 missed our pass mark (0.2 eV and 25%, with differences under 50% off and 85% right in sign). RPBE met it. Trends between faces are barely tested. No measured case had a halogen, a precursor or a large ligand, or was on Mo or a silicide. In all 26 whole reactions that were checked against tabulated enthalpies (of metal halides, carbonyls and RuO₄), all four methods put the way from the gaseous precursor to the film too far uphill, by a mean 1.6 to 1.9 eV a molecule (47% to 57% of the mean size). Their spread doesn't show this error, and how it's shared among the steps is unknown."], "members": [{"member": "Ir(111)", "rev-vdW-DF2": 0.3, "r²SCAN+rVV10": 0.33, "optB88-vdW": 0.26, "RPBE": 0.33}, {"member": "IrAl(110)", "rev-vdW-DF2": 0.64, "r²SCAN+rVV10": 0.75, "optB88-vdW": 0.61, "RPBE": 0.67}, {"member": "IrSi(011)", "rev-vdW-DF2": 0.29, "r²SCAN+rVV10": 0.29, "optB88-vdW": 0.24, "RPBE": 0.2}], "agreement": {"margin": 0.05, "all methods but RPBE": {"on_each_member's_sign": {"agree": 3, "disagree": 0}, "on_each_pair's_order": {"agree": 2, "disagree": 0, "too_close_to_tell": 1}}, "all methods": {"on_each_member's_sign": {"agree": 3, "disagree": 0}, "on_each_pair's_order": {"agree": 2, "disagree": 0, "too_close_to_tell": 1}}, "r²SCAN+rVV10 against rev-vdW-DF2": {"on_each_member's_sign": {"agree": 3, "disagree": 0}, "on_each_pair's_order": {"agree": 2, "disagree": 0, "too_close_to_tell": 1}, "mean_difference": 0.0467, "mean_absolute_difference_as_percent_of_the_mean_size": 11.4, "mean_absolute_difference_in_changes_between_members_as_percent_of_their_mean_size": 31.4}, "optB88-vdW against rev-vdW-DF2": {"on_each_member's_sign": {"agree": 3, "disagree": 0}, "on_each_pair's_order": {"agree": 2, "disagree": 0, "too_close_to_tell": 1}, "mean_difference": -0.04, "mean_absolute_difference_as_percent_of_the_mean_size": 9.8, "mean_absolute_difference_in_changes_between_members_as_percent_of_their_mean_size": 5.7}, "RPBE against rev-vdW-DF2": {"on_each_member's_sign": {"agree": 3, "disagree": 0}, "on_each_pair's_order": {"agree": 2, "disagree": 0, "too_close_to_tell": 1}, "mean_difference": -0.01, "mean_absolute_difference_as_percent_of_the_mean_size": 12.2, "mean_absolute_difference_in_changes_between_members_as_percent_of_their_mean_size": 34.3}}}]}